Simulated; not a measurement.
{"formula": "Ta5W4Pt", "space_group": "P4/mmm", "property": "orbital make-up of the electronic states", "method": {"name": "r²SCAN, with Löwdin's projections of the states", "program": "our DFT code", "known_error": "In our tests on 61 crystals, our DFT code and VASP agreed within 0.05 eV on a centre and 1 point on a share nine times in ten, but another choice of orbitals often changes a share by 10 to 60% of itself, and typically moves a centre by 0.1 eV, or by 0.3 for an early metal's d and 0.7 for a metal's p."}, "notes": ["Our DFT code projects the states on free atoms' orbitals, made orthogonal by Löwdin's method, and our own script averages over energy, so counts and shares are approximate.", "A shell's centre is the mean energy of the middle 80% of its filled states, over all its element's atoms, and its marks are the means around their 10% and 90% points. Its count includes its share of the bonds, so a formally empty shell has one too.", "Energies are from the Fermi level, and states are counted down to −12 eV, or −17 for Ta 5d and W 5d. A shell may have gaps between its marks, so its centre is a mean and needn't be a level. Weight in a distant band can pull a mark far out, and the centre too.", "Densities of states are of both spins, and are converged to about 5%, except beside narrow peaks and in dips. Those at the Fermi level are averaged over about 0.1 eV, so beside a steep edge they take in its tail.", "The rest of the states lies in shells that aren't named, such as most elements' outer s, or in no orbital, as between the atoms. Most metals' empty p shells aren't projected on, so their neighbours' counts and shares take in part of that weight.", "These states are calculated without spin–orbit coupling, which would split Pt 5d, Ta 5d and W 5d."], "structure": {"cell": {"a": 3.249, "c": 15.94}, "sites": [["Ta", "1a", 0, 0, 0], ["Ta", "2g", 0, 0, 0.2016], ["Ta", "2g", 0, 0, 0.3979], ["W", "2h", 0.5, 0.5, 0.1004], ["W", "2h", 0.5, 0.5, 0.3034], ["Pt", "1d", 0.5, 0.5, 0.5]], "relaxed_in": "r²SCAN", "starting_structure": "a calculated one from the Alexandria database"}, "values": {"filled_shells": {"Ta 5d": {"electrons_per_atom": 3.9, "centre_eV": -2.53, "lower_mark_eV": -5.1, "upper_mark_eV": -0.7}, "W 5d": {"electrons_per_atom": 5.0, "centre_eV": -2.23, "lower_mark_eV": -4.4, "upper_mark_eV": -0.6}, "Pt 5d": {"electrons_per_atom": 8.8, "centre_eV": -4.57, "lower_mark_eV": -6.1, "upper_mark_eV": -2.1}}, "states_at_the_fermi_level_per_eV_per_atom": 0.57, "mean_states_per_eV_per_atom_in_ranges_from_the_fermi_level": {"−1.5 to 0 eV": 0.99, "−0.3 to 0 eV": 0.58, "0 to 0.3 eV": 0.75, "0 to 1.5 eV": 0.51}, "shares_at_the_fermi_level_percent": {"Ta 5d": 41, "W 5d": 34, "Pt 5d": 7, "the rest": 18}, "states_at_the_fermi_level_per_eV_per_atom_of_its_element": {"Ta 5d": 0.47, "W 5d": 0.49, "Pt 5d": 0.4}}, "ground_state": {"method": "r²SCAN", "program": "our DFT code", "energy_above_hull_meV_per_atom": 59, "magnetic_order": "none"}, "notes_on_the_results": {"notes": ["Within 1.5 eV of the Fermi level the density of states, per eV and atom and averaged over about 0.1 eV, is highest (1.29) at −1.00 eV. It stays above half of that from −2.83 to −0.28 eV, which reaches beyond those 1.5 eV. Within 1.5 eV of the Fermi level it is lowest (0.26) at +1.00 eV."]}, "run_times": {"this_property": ["Our DFT code, r²SCAN single point with density of states (10 atoms, 363 k-points, 2,000-point k-mesh for the density of states): 17 s on 16 vCPUs (AMD EPYC)."]}}